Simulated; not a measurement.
{"formula": "ScMg8Pt6", "space_group": "R-3", "property": "electric field gradients and quadrupole couplings", "method": {"name": "r²SCAN", "program": "dft", "known_error": "These runs use's own PAW data, which differ from the ground state's."}, "notes": ["The gradients are for atoms at rest. Vzz is the tensor's principal value of largest size. A coupling is the size of eQVzz/h, for the isotope's tabulated quadrupole moment Q (Stone, IAEA, INDC(NDS)-0833, 2021). A site's number counts its element's sites in the structure's order.", "Spin–orbit coupling is left out, which can move the gradients at and beside Pt. In our tests it moved some heavy elements' by next to nothing, and Bi's in Bi₂Se₃ by over half.", "We haven't compared a gradient at Pt with measurement, so the known error doesn't cover it."], "caution": "Some of these results are doubtful; see the notes after them.", "values": {"sites": {"Sc": {"Vzz_1e21_V_per_m2": 4.88, "asymmetry": 0.0, "isotope": "45Sc", "quadrupole_coupling_size_MHz": 26.0, "highest_NQR_line_MHz": 5.57}, "Mg1": {"Vzz_1e21_V_per_m2": 2.4, "asymmetry": 0.0, "isotope": "25Mg", "quadrupole_coupling_size_MHz": 11.6, "highest_NQR_line_MHz": 3.47}, "Mg2": {"Vzz_1e21_V_per_m2": -1.56, "asymmetry": 0.04, "isotope": "25Mg", "quadrupole_coupling_size_MHz": 7.48, "highest_NQR_line_MHz": 2.24}, "Pt": {"Vzz_1e21_V_per_m2": 10.6, "asymmetry": 0.4, "Vzz_axis": "along its bonds to Mg and Sc"}}}, "structure": {"cell": {"a": 7.707, "c": 16.286}, "sites": [["Sc", "3a", 0, 0, 0], ["Mg", "6c", 0, 0, 0.3336], ["Mg", "18f", 0.0017, 0.3302, 0.216], ["Pt", "18f", 0.0004, 0.6677, 0.6155]], "relaxed_in": "r²SCAN", "starting_structure": "a calculated one from the Alexandria database"}, "ground_state": {"method": "r²SCAN", "program": "dft", "energy_above_hull_meV_per_atom": 61, "magnetic_order": "none"}, "notes_on_the_results": {"notes": ["At Pt, a coarser mesh of k-points changes the gradient by 5%.", "By Löwdin's projections in the DFT code, Pt's d orbitals hold 9.46 electrons, and dxy + dx²−y² − (dxz + dyz)/2 − dz² is +0.05, with z along the axis of Vzz. These counts move charge from anions to cations, so they compare only between sites with like neighbours, and to about 0.03 electron. A positive imbalance makes Vzz more positive, but uneven p orbitals, which aren't counted, often outweigh it.", "The gradient at Pt is what is left of large parts that cancel.", "At Sc, Mg1 and Mg2, a coarser mesh of k-points may change the gradient by up to a quarter, or by 0.04 × 10²¹ V/m² where it is small."]}, "run_times": {"this_property": ["r²SCAN single point with electric field gradients (15 atoms, 9×9×9 k-mesh): 3.8 min on 4 vCPUs (Intel Xeon).", "r²SCAN single point with electric field gradients on a coarser k-mesh as a check (15 atoms, 324 k-points): 51 s on 4 vCPUs (Intel Xeon).", "r²SCAN single point (15 atoms, 324 k-points): 19 s on 16 vCPUs (Intel Xeon).", "Together these used 24 vCPU-minutes."]}}